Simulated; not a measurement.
{"formula": "CoP3", "space_group": "Im-3", "property": "relaxed structure and ground state", "method": {"name": "AM05", "program": "VASP 6.6.1", "in_general": "The crystal is relaxed with density functional theory in VASP, a plane-wave PAW code, using AM05, a GGA functional, with spin. DFT starts from a learned potential's guess (PET-MAD or PET-OMat) where that lies near the starting structure, and from the starting structure too where the guess goes far. A few collinear magnetic orders are tried wherever a moment survives, and the relaxation keeps the starting symmetry unless such an order lowers it. All this is at 0 K, for perfectly ordered crystals, without zero-point energy, spin–orbit coupling, a Hubbard U or long-range dispersion forces. VASP gives the energies, forces and stresses, and our own optimiser moves the atoms and the cell, with the stress corrected for the finite cutoff."}, "values": {"volume_Å3_per_atom": 13.87, "density_g_per_cm3": 4.55, "formation_energy_eV_per_atom": -0.622, "band_gap_eV": 0.0, "magnetic_order": "none"}, "structure": {"cell": {"a": 7.627}, "sites": [["Co", "8c", 0.25, 0.25, 0.25], ["P", "24g", 0, 0.1474, 0.3475]], "relaxed_in": "AM05", "starting_structure": "a measured one from the Crystallography Open Database", "before_relaxation": {"space_group": "Im-3", "cell": {"a": 7.711}, "sites": [["Co", "8c", 0.25, 0.25, 0.25], ["P", "24g", 0, 0.1451, 0.349]]}}, "measured": ["Measured at an unlisted temperature: a = 7.711 Å (Jeitschko et al., Zeitschrift für anorganische und allgemeine Chemie 626, 1112, 2000; COD 1526482). The relaxed volume is 3.2% smaller. In the measured cell, the relaxed fractional coordinates put every atom within 0.03 Å of its measured place."], "notes_on_the_results": {"notes": ["Relaxed CoP₃: space group Im-3, 16 atoms in the primitive cell, 13.87 Å³ per atom, 4.55 g/cm³", "Neighbours: Co has 6 P at 2.19 Å [CoP₆ octahedron, angles 84 to 96°]. P has 2 Co at 2.19 Å and 2 P at 2.25 and 2.33 Å. The shortest Co–Co distance is 3.81 Å.", "Formation energy: −0.622 eV per atom, from ferromagnetic hcp Co (space group P6_3/mmc) and black P (space group Cmce; measured enthalpies start from red P or else from white P, which lies higher).", "Magnetism: no moments. No lower state came from starting with parallel spins.", "Band gap (AM05): none, as the valence and conduction bands overlap, by at least 0.13 eV. The density of states at the Fermi level, averaged over about 0.1 eV, is 0.04 per eV per atom."]}, "run_times": {"this_calculation": ["VASP, AM05 single point, 4 runs (16 atoms): from 33 s (5×5×5 k-mesh, light settings) to 56 s (6×6×6 k-mesh) on 32 vCPUs (AMD EPYC), summing to 2.9 min.", "The learned potential PET-OMat, finite-difference Hessian to precondition DFT's relaxation (16 atoms): 10 s on 4 vCPUs (Intel Xeon).", "VASP, AM05 relaxation (16 atoms, 5×5×5 k-mesh, 4 steps): 2.7 min on 32 vCPUs (AMD EPYC).", "VASP, AM05 single point with band energies (16 atoms, 6×6×6 k-mesh, bands at 177 k-points): 4.2 min on 32 vCPUs (AMD EPYC).", "Together these used 5.3 vCPU-hours."]}}